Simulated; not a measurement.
{"formula": "RhPt5Zn6", "space_group": "P2/m", "property": "optical response and colour of a metal", "method": {"name": "r²SCAN", "program": "dft", "known_error": "In our tests on 21 metals, its reflectance near 633 nm missed the measured one by 4 percentage points in the median, but by 19 to 28 in copper, TiN and AuAl₂, and in an earlier test by 38 in VN."}, "notes": ["The spectrum is that of independent particles, without local fields or spin–orbit coupling. The free electrons' damping isn't calculated, but taken as 0.1 eV. The transitions between bands are smeared by 0.1 eV, and their lifetimes, which would smooth peaks and dips, are left out.", "A reflectance is a flat surface's at normal incidence, and the colour is that of its mirror reflection in daylight. They and ε are means over polarisations. The film is free-standing and has that mean ε, and the sunlight is AM1.5G. The sphere is far smaller than the wavelength, and a value for a range is a mean over photon energy.", "The lowest plasmon is taken as the first energy at which ε₁ rises through zero with an ε₂ under 2, or under 5 if that zero is sharp. The strongest peak of energy loss can lie far higher. Over 8 eV ε₁ often grazes zero, so the plasmon can be many eV wide, and another zero could have counted. Its energy hasn't been tested against measurement."], "values": {"unscreened_plasma_energy_of_free_electrons_eV": 6.78, "least_unscreened_plasma_energy_over_polarisations_eV": 5.95, "polarisation_of_plasmon_and_onset": "in the direction in which the crystal conducts best", "lowest_plasmon_eV": 16.81, "interband_onset_eV": null, "reflectance_percent": {"450 nm": 51, "550 nm": 57, "633 nm": 60, "650 nm": 61}, "permittivity_at_633_nm": {"ε1": -5.9, "ε2": 16}, "interband_ε2": {"0.5 eV": 25, "0.75 eV": 17, "1 eV": 15, "1.25 eV": 16, "1.5 eV": 17, "2 eV": 15, "3 eV": 11, "5 eV": 6.3}, "plasmonic_quality_−ε1/ε2_at_633_nm": 0.38, "colour_CIELAB": {"L*": 80, "a*": 1, "b*": 6, "C*": 6}, "sunlight_absorbed_by_an_opaque_piece_percent": 35, "daylight_through_a_10_nm_film_percent": 30, "width_of_hyperbolic_range_eV": 0.0, "absorption_of_a_small_sphere_in_water_um2_per_um3": {"400 to 700 nm": 20, "700 to 1350 nm": 5.5}, "mean_interband_ε2_from_800_to_2500_nm": 17}, "structure": {"cell": {"a": 4.427, "b": 5.775, "c": 6.679, "beta": 100.59}, "sites": [["Rh", "1a", 0, 0, 0], ["Pt", "1b", 0, 0.5, 0], ["Pt", "2m", 0.335, 0, 0.6675], ["Pt", "2n", 0.3322, 0.5, 0.665], ["Zn", "2j", 0.5, 0.2468, 0], ["Zn", "4o", 0.1645, 0.2473, 0.3298]], "relaxed_in": "r²SCAN", "starting_structure": "a calculated one from the Alexandria database"}, "ground_state": {"method": "r²SCAN", "program": "dft", "energy_above_hull_meV_per_atom": 14, "magnetic_order": "none"}, "notes_on_the_results": {"notes": ["The free electrons' plasma energy is 6.78 eV (8.1 at 38° from a, 6.1 at 28° from c and 6.0 along b). The plasmon is given for light polarised in the direction in which the crystal conducts best. That polarisation's ε₁ first rises through zero at 4.52 eV, but with an ε₂ of 5.1 that is too damped to count as a plasmon. The lowest zero that is sharp, or has little loss, is the plasmon at 16.81 eV.", "For light polarised in the direction in which the crystal conducts best, the ε₂ of the transitions between bands is already over 1 at 0.3 eV, the lowest energy that is looked at, so no onset is given. A clear window, in which it stays under 1 just above the plasmon, is looked for only where the plasmon lies under 5 eV.", "At 633 nm, by axis, ε is −13 + 11i at 41° from a, −2.6 + 18i along b and −1.9 + 18i at 30° from c. Depending on the polarisation, the reflectance runs from 54 to 73%, a contrast of 19 points.", "The absorption of a small sphere of it in water has no strong, clear peak between 0.5 and 5 eV, but rises to 55 μm² per μm³ by 5 eV. The sphere's plasmon needs ε₁ near −3.5 and a small ε₂.", "From 6.72 eV to 7.37 eV, ε₁ is negative for one polarisation and positive for another, and that is the widest of several such stretches. But to count as hyperbolic it has to be larger in size than ε₂ in both, and no such range is 0.05 eV wide. Within that stretch it comes nearest at 7.20 eV, where ε is −0.13 + 5.3i at 28° from c and 0.22 + 4.6i at 38° from a."]}, "run_times": {"this_property": ["r²SCAN single point with independent-particle optics (12 atoms, 350 k-points, 175-point k-mesh for the optics, 175 bands, k·p interpolation between the k-points): 59 s on 16 vCPUs (AMD EPYC)."]}}